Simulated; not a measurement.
{"formula": "Bi2FeTiO6", "space_group": "P2_1/c", "property": "effective masses", "method": {"name": "r²SCAN+U without spin–orbit coupling or phonons, as the bare bands' conductivity masses, averaged over each edge's carriers at 300 K", "program": "The DFT code and BoltzTraP2 26.3.1"}, "notes": ["A carrier's mass is the harmonic mean over directions.", "The distance to the next band is the least at one k-point, among the states within 0.1 eV of the edge.", "The masses are averaged over magnetic domains.", "Spin–orbit coupling on its heavy atoms can change the masses markedly.", "The moments are held in their order, which a real crystal may have lost at 300 K. Another order, even of nearly the same energy, can halve or double a heavy mass.", "Values are capped at 50 mₑ. A heavier mass is only rough, and the interpolation's noise can make it far too light.", "These masses can depend strongly on the U, and with the same U two codes differed by a quarter in one of our tests. Real carriers in such a crystal may hop as small polarons, which are left out.", "The remaining notes are on the crystal's structure and ground state.", "In our tests on oxides, the gap in r²SCAN with a U missed measured ones by 0.5 eV on average, and was about as often too wide as too narrow.", "With spin–orbit coupling a gap in r²SCAN+U is usually too narrow, so it needn't be nearer the real one than the gap without.", "r²SCAN+U can choose the wrong magnetic order, or give one to a crystal that really has none."], "caution": "Some of these results are doubtful; see the notes after them.", "values": {"electron_mass_mₑ": 0.99, "electron_masses_by_direction_mₑ": {"at 3° from c": 0.61, "along b": 1.4, "at 3° from the normal to the bc plane": 1.5}, "electron_density_of_states_mass_mₑ": 1.0, "effective_density_of_conduction_states_at_300_K_per_cm3": 2.5e+19, "distance_to_the_next_conduction_band_of_its_spin_eV": 0.12, "hole_mass_mₑ": "over 50", "hole_masses_by_direction_mₑ": {"at 7° from [10−1]": "over 50", "along b": "over 50", "at 26° from the normal to the bc plane": "over 50"}, "hole_density_of_states_mass_mₑ": 25, "effective_density_of_valence_states_at_300_K_per_cm3": 3.1e+21, "distance_to_the_next_valence_band_of_its_spin_eV": 0.0}, "structure": {"cell": {"a": 5.467, "b": 5.851, "c": 9.366, "beta": 124.51}, "sites": [["Bi", "4e", 0.2382, 0.05, 0.7492], ["Fe", "2a", 0, 0, 0], ["Ti", "2d", 0.5, 0, 0.5], ["O", "4e", 0.1523, 0.1741, 0.4541], ["O", "4e", 0.2782, 0.7103, 0.4481], ["O", "4e", 0.361, 0.0338, 0.2535]], "relaxed_in": "r²SCAN+U (U = 2.5 eV on Fe and 1.4 eV on Ti)", "starting_structure": "a calculated one from the Alexandria database"}, "ground_state": {"method": "r²SCAN+U", "program": "dft", "energy_above_hull_meV_per_atom": 49, "magnetic_order": "antiferromagnetic"}, "notes_on_the_results": {"notes": ["Holes: 55 mₑ at 7° from [10−1], 66 along b and 120 at 26° from the normal to the bc plane, with a harmonic mean of 72. Their density-of-states mass, with all bands and valleys, is 24.6 mₑ. At the edge's own wavevector, the next band of its spin lies 0.03 eV lower. Among the states within 0.1 eV of the edge, that vertical distance falls to zero.", "HSE06 puts a band edge in another valley, so the masses may differ from these.", "The magnetic cell is twice as large as the crystal's primitive cell. That folds the bands, so the next band can be the same one, brought from another wavevector.", "The remaining notes are on the crystal's structure and ground state.", "Another structure of this formula, one from the Materials Project in space group P1, lies 10 meV per atom below the crystal.", "The ground state's band edges weren't searched for again with spin–orbit coupling, so its gap with that may be too wide."], "on_the_method": {"known_error": "We have no test on magnets or on bands as narrow as its holes', whose masses depend strongly on the functional and the U, and whose real carriers often hop as small polarons."}}, "run_times": {"this_property": ["r²SCAN+U single point with band energies, 6 runs (40 atoms, 96 k-points, spin-polarised): from 1.8 min (bands at 1 k-point) to 6.5 min (bands at 320 k-points) on 16 vCPUs, summing to 26 min.", "BoltzTraP2, band interpolation and Boltzmann transport (40 atoms, 18 bands, 573 irreducible k-points): 7 s on 4 vCPUs (AMD EPYC).", "Together these used 6.9 vCPU-hours."]}}